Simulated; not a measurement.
{"formula": "ScPSe2S2", "space_group": "P-1", "property": "refractive index and optical absorption", "method": {"name": "r²SCAN+rVV10 by independent particles, moved to HSE06's gap, without excitons, local fields, phonons or spin–orbit coupling", "program": "dft", "known_error": "In our tests on 54 crystals with direct gaps over 1.2 eV, it missed the refractive index measured below the gap by 3% on average, while Abbe numbers were about a quarter too high, and absorption near the edge was often only half the measured."}, "notes": ["Local fields would lower the index and the absorption most for light polarised perpendicular to its layers. In our tests on four layered semiconductors, that index less the one within the layers was 0.2 to 0.6 too high, so a large birefringence may be half the real one, and a small one many times too small or of the wrong sign.", "The onsets share the error of HSE06's gap. In our tests on 150 semiconductors to which it gave 1 to 4 eV, HSE06 missed the measured gap by 0.3 eV on average, and was up to about 1 eV too narrow in ionic ones.", "Coordinates of k are in the reciprocal axes of the conventional cell.", "The remaining notes are on the crystal's structure and ground state.", "The gap in r²SCAN+rVV10 is typically 20 to 30% too narrow, by our tests."], "caution": "Some of these results are doubtful; see the notes after them.", "values": {"refractive_index_at_long_wavelengths": 2.57, "electronic_permittivity": 6.58, "refractive_index_at_589_nm": 2.8, "refractive_index_at_589_nm_by_polarisation": {"at 33° from b": 2.64, "at 32° from c": 2.77, "at 9° from a": 2.99}, "birefringence_at_long_wavelengths": 0.249, "birefringence_at_589_nm": 0.353, "abbe_number": null, "onset_of_direct_absorption_at_1_per_μm_eV": 2.23, "onset_above_band_gap_eV": 0.26, "onset_of_direct_absorption_at_10_per_μm_eV": 3.22, "direct_absorption_at_589_nm_per_μm": 0.33, "efficiency_of_an_ideal_solar_cell_0.5_μm_thick_by_direct_absorption_percent": 14.9}, "structure": {"cell": {"a": 6.315, "b": 6.534, "c": 6.83, "alpha": 87.11, "beta": 87.93, "gamma": 82.98}, "sites": [["Sc", "2i", 0.199, 0.203, 0.0612], ["P", "2i", 0.3037, 0.7568, 0.8074], ["Se", "2i", 0.3979, 0.7787, 0.1143], ["Se", "2i", 0.412, 0.2663, 0.3808], ["S", "2i", 0.0861, 0.0143, 0.7511], ["S", "2i", 0.1104, 0.5284, 0.7819]], "relaxed_in": "r²SCAN+rVV10", "starting_structure": "a calculated one from the Open Quantum Materials Database"}, "ground_state": {"method": "r²SCAN+rVV10", "program": "dft", "energy_above_hull_meV_per_atom": 6, "magnetic_order": "none"}, "notes_on_the_results": {"notes": ["Every transition is moved up by 0.61 eV, which makes the least direct gap 2.05 eV, as in HSE06. The band gap in HSE06 is 1.97 eV, and without phonons nothing is absorbed between the two.", "The transition across r²SCAN+rVV10's least direct gap, at a point near k = (0.11, 0.05, 0.31), is weak: its Kane energy 2|p|²/m is 0.05 eV, as a mean over polarisations. The first transition at that point whose mean Kane energy is 1 eV or more lies 2.78 eV higher.", "Some polarisation reaches 1 per μm at 2.11 eV, and at 2.75 eV all of them do, a spread of 0.64 eV. The first polarisation lies at 35° from a and the last at 32° from c, 83° apart.", "Up to 9 eV, the mean ε₂, smoothed by 0.1 eV, has a peak of 9.1 at 5.4 eV.", "Light of 589 nm lies above the direct gap, so the index there is the real part of a complex one, which we haven't tested and which can change fast with the wavelength. The mean index rises by 0.1839 from 656 to 486 nm, for an Abbe number of 9.8, which doesn't count, since the crystal absorbs at or near those wavelengths.", "Sunlight (AM1.5G) offers 15.3 mA/cm² above the band gap of 1.97 eV, of which a film 500 nm thick on a mirror, with no reflection at its front, absorbs 9.8 by direct transitions. With only the radiative loss of a perfect absorber with that gap, a film's efficiency would be 14.9%."]}, "run_times": {"this_property": ["HSE06 single point with band energies (12 atoms, 60 k-points, bands at 9 k-points): 18 s on 16 vCPUs (AMD EPYC).", "r²SCAN+rVV10 single point with independent-particle optics (12 atoms, 60 k-points, 122 bands, k·p interpolation between the k-points): 56 s on 4 vCPUs (AMD EPYC).", "r²SCAN+rVV10 single point with independent-particle optics (12 atoms, 60 k-points, 1 k-point for the optics, 28 empty bands): 14 s on 16 vCPUs (AMD EPYC).", "Together these used 12 vCPU-minutes."]}}